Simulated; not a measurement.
{"formula": "Bi2Cu2HfO4S2", "space_group": "I4/mmm", "property": "spin–orbit splittings at the band edges", "method": {"name": "r²SCAN with spin–orbit coupling", "program": "dft", "known_error": "In our tests on 11 semiconductors with no atom heavier than tellurium, r²SCAN's split-off energies were typically 5% under the measured ones (in Carrier and Wei, arXiv:cond-mat/0403409), while its gaps are usually too narrow, and its spin splittings have had only one test against measurement (Sakano et al., arXiv:1205.3005)."}, "notes": ["The bands, and so the gap, were made self-consistent with spin–orbit coupling, with no atom moved.", "The crystal has an inversion, which with time reversal keeps every level twofold, so no band's spins are split.", "Coordinates of k are in the reciprocal axes of the conventional cell.", "The remaining notes are on the crystal's structure and ground state.", "r²SCAN binds monovalent Cu in oxides too weakly against divalent Cu and the metal, by about 0.1 eV for each Cu atom in our test against measurement. So it makes Cu₂O unstable against CuO and Cu, though the real one is stable.", "The ground state's two gaps alone don't show whether spin–orbit coupling has inverted the bands.", "r²SCAN puts Cu's and Ag's filled d levels too high, so such a compound's gap is typically 0.8 to 1.5 eV too narrow, and can close.", "With spin–orbit coupling a gap in r²SCAN is usually too narrow, unless the bands are inverted, so it needn't be nearer the real one than the gap without."], "caution": "Some of these results are doubtful; see the notes after them.", "structure": {"cell": {"a": 3.727, "c": 22.893}, "sites": [["Bi", "4e", 0, 0, 0.3881], ["Cu", "4d", 0, 0.5, 0.25], ["Hf", "2a", 0, 0, 0], ["O", "8g", 0, 0.5, 0.054], ["S", "4e", 0, 0, 0.1849]], "relaxed_in": "r²SCAN", "starting_structure": "a calculated one from the Alexandria database"}, "values": {"r²SCAN_gap_without_the_coupling_eV": 0.76, "r²SCAN_gap_with_the_coupling_eV": 0.45, "valence_top_at": "near k = (0.17, 0.17, 1)", "conduction_bottom_at": "Γ", "valence_spin_splitting_meV": 0, "valence_spin_splitting_coefficient_α_eV_Å": 0, "conduction_spin_splitting_meV": 0, "conduction_spin_splitting_coefficient_α_eV_Å": 0}, "ground_state": {"method": "r²SCAN", "program": "dft", "energy_above_hull_meV_per_atom": 50, "magnetic_order": "none"}, "notes_on_the_results": {"notes": ["In so narrow a gap the coupling may have inverted the bands, which this calculation doesn't check.", "Without the coupling, neither edge is a threefold level that lies clear of the other bands, so no split-off energy is given."]}, "run_times": {"this_property": ["r²SCAN+SOC single point with band energies (11 atoms, 100 k-points, with a search for the band edges over many further k-points): 13 s on 16 vCPUs (AMD EPYC)."]}}